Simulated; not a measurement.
{"property": "capture of carriers at a defect's level", "host": "α-Al₂O₃", "formula": "Al2O3", "space_group": "R-3c", "defect": "F on a site of O next to F on a site of O", "symbol": "F_O–F_O", "level": "(+1/0)", "series": ["Capture at the levels of F_O–F_O in α-Al₂O₃", "Capture at the (+1/0) level of F_O in α-Al₂O₃, alone and with a neighbouring defect"], "method": "Every value is calculated by DFT, and not measured, in our plane-wave PAW DFT code. Each is under its method's name: the screened hybrid HSE06; DD-r²SCAN, which is r²SCAN with a share of 1/ε∞ = 0.322 of unscreened exact exchange; the middle-range hybrid HISS; or plain r²SCAN, whose gap is too narrow. The cell has 190 sites, on r²SCAN's lattice, with one mean-value k-point and smooth cutoffs centred on 510 eV (HSE06 and HISS) and 570 eV (DD-r²SCAN and r²SCAN). Each charge's start came from a search of many sites, shapes and spins in r²SCAN and HSE06, on an earlier build. HSE06 relaxed those starts. To find two states that a downhill path joins, one charge's structure is then given the other charge and relaxed. Each method relaxed both states at those spins, and followed each along the line through the minima, with closed shells kept unpolarised. Lower electronic states were searched for at both minima's structures, and not at the other points. The points take a looser SCF tolerance than the default, which moved a test's energy by under 0.2 meV. Where the carrier leaves its orbital on the defect, the difference of the two curves is extended as a straight line. Levels have Kumagai and Oba's correction (Phys. Rev. B 89, 195205), and count from that method's own band edges. The ions beyond the cell are added, as a second vibration that a point charge displaces, to the relaxation energies, Huang–Rhys factors, light, barriers and cross-sections. Cross-sections follow Alkauskas, Yan and Van de Walle (Phys. Rev. B 90, 075202), on each method's anharmonic curves. All take HSE06's electron–phonon coupling with the bands within 26 meV of the edge, uncorrected for the cell's charge, and a point charge's Sommerfeld factor at HSE06's harmonic mean mass. That analysis is by our own code. There is no spin–orbit coupling, dispersion term, vibrational entropy or narrowing of the gap by vibrations.", "lab_check": {"result": "This kind missed most of the marks that were set before it was compared with measurements. Only its levels passed. The figures are HSE06's, mostly for Si, Ge and GaN, and no gate oxide or silicon nitride was checked.", "levels": "Passed in HSE06 and DD-r²SCAN, and missed in the other two. 55 of 57 were found, and missed by 0.13 eV on average (10% of the gap), and by up to 0.67. DD-r²SCAN's missed by 0.13, HISS's by 0.18 and r²SCAN's by 0.28. Differences within a host missed by 0.14 eV, which is 90% of their mean size, though those over 0.2 eV had the right sign in 93% of pairs. The only three in oxides (Ga₂O₃ and ZnO) were all about 0.4 eV too shallow (34 to 71% of their depth). HSE06's gaps of GaN and AlN are 8% too narrow, and the other hybrids' 5 to 16% too wide. Oxides' gaps may be further off.", "relaxation_energies": "Missed. 20 were too large by 0.17 eV on average (53% of the measured mean), as an offset and not a factor, and the other hybrids' were larger still. In GaN about 0.07 eV of that comes from how the measured ones are defined. Changes within a host were good to 28%, and those over 0.1 eV had the right sign in 96% of pairs. Ten phonon energies were 37% too low, largely as they leave out the ions beyond the cell.", "light": "Missed. All 16 energies were too low, by 0.45 eV on average (17%; DD-r²SCAN's missed by 12% and HISS's by 11%) and by up to 1.3 in ZnO, though changes over 0.2 eV within a host all had the right sign. Ten widths in GaN were within 11% on average, but their order was unreliable.", "cross_sections": "Missed badly. 30 of 44 got a value. The 16 that release under three times their relaxation energy were off by a median factor of 10, and by up to 10⁵. The other 14 were off by a median factor of about 6,000, and by up to 10¹⁰ or more, nearly all too low, as were all 7 at attractive centres.", "barriers": "Missed. The cross-sections' own had a value for only 11, which missed by 0.02 eV on average, or as much as their size. Of the 16 classical barriers on the curves, 8 were under 0.1 eV, and the rest were 0.12 to 2.3 eV. So a high barrier or a small cross-section here doesn't show that the real capture is slow."}, "known_error": "A random sample, of 69 levels of 25 defects, was repeated in HSE06 in a cell about twice as large, at one k-point. In gaps over 2 eV the levels moved by 0.3% of the gap on average, the relaxation energies by 1.5% of their mean and the barriers by 5% of theirs. In narrower gaps those were 1.3%, 7% and 27%, the last mostly in a few cases. Cross-sections typically moved under twofold, but at worst by over 10⁵ (in Ge). By the later, fuller set of those repeats, about one in nine distances between the minima, and one in seven Huang–Rhys factors, moved by 10% or more. Searching 26 crossings in all coordinates changed their barriers by about 20% of their mean, and lowered 5 by over 0.1 eV. In a small cell, VASP's HSE06 repeated 172 sums of the two relaxation energies to 0.3% of their mean in the wider gaps, and to 0.5% in the narrower. In one more it ended in another electronic state, and was 55% higher. A barrier that rests on an extended curve is rough. Searching 61 defects again, with three times the random moves, found a lower state at 7 of their 183 stable charges (4%).", "definitions": "Q is the mass-weighted distance along the straight line from the higher charge's minimum (x = 0) to the lower's (x = 1). A charge's relaxation energy is its energy at the other's structure above its own minimum. Its phonon energy is from the cell's curvature along Q about that minimum, and its Huang–Rhys factor counts the phonons in its relaxation. A barrier on the curves is the least classical energy at which the two states meet, with the carrier at its band's edge. Tunnelling or a crossing off the line can make a real activation energy far lower, and a repulsive centre's field adds to it. Marcus's is (released − λ)²/4λ, for the mean relaxation energy λ, where the two are within twofold. A capture is inverted if it releases more than the final charge's relaxation energy. Light's energies are vertical ones, between the level and that band's edge. They're given where they lie in the gap and both charges keep the carrier on the defect, and don't show that it glows. A width is at half height, for a Gaussian. It takes one vibration along the line for all those in the cell, and so is narrower than they would give wherever soft and stiff ones both take part. A cross-section is for direct capture by many phonons alone, into one final structure, and is the coefficient over √(3kT/m), with the density-of-states mass. It leaves out capture through excited or hydrogen-like states, other vibrations, Auger capture and light, so a real one can be far larger. The carrier is taken to be in its band, though many oxides trap holes by themselves. A host's atom between the sites, with an empty site beside it, has sometimes just swung aside by about 1 Å, with its bonds whole. A small v is a vacancy.", "notes_with_values_in_HSE06_unless_they_name_another_method": ["Some of these results are doubtful; see the notes after them."], "band_gap_eV": {"HSE06": 8.11, "DD-r²SCAN": 10.15, "HISS": 9.45, "r²SCAN": 7.15}, "level_above_valence_band_eV": {"HSE06": 6.28, "DD-r²SCAN": 7.55, "HISS": 7.09, "r²SCAN": 5.63}, "distance_between_the_minima_u½Å": {"HSE06": 2.02, "DD-r²SCAN": 1.95, "HISS": 1.97, "r²SCAN": 2.06}, "longest_move_of_an_atom_Å": {"HSE06": 0.23, "DD-r²SCAN": 0.21, "HISS": 0.22, "r²SCAN": 0.24}, "part_of_each_relaxation_energy_from_ions_beyond_the_cell_eV": 0.39, "states": [{"charge": 1, "net_spin_μB": 1, "structure_in_HSE06": "One F lies 0.44 Å from a 4-fold site of O, with 2 Al at 1.80 to 1.86 Å. One F lies 0.44 Å from a 4-fold site of O, with 2 Al at 1.80 to 1.86 Å. Those two atoms are 3.37 Å apart.", "relaxation_energy_eV": {"HSE06": 1.88, "DD-r²SCAN": 1.97, "HISS": 2.0, "r²SCAN": 1.87}, "phonon_energy_meV": {"HSE06": 53, "DD-r²SCAN": 57, "HISS": 58, "r²SCAN": 52}, "Huang_Rhys_factor": {"HSE06": 32.0, "DD-r²SCAN": 31.0, "HISS": 32.0, "r²SCAN": 32.0}}, {"charge": 0, "net_spin_μB": 0, "structure_in_HSE06": "One F lies 0.66 Å from a 4-fold site of O, with 2 Al at 1.74 to 1.82 Å. One F lies 0.65 Å from a 4-fold site of O, with 2 Al at 1.74 to 1.82 Å. Those two atoms are 3.79 Å apart.", "relaxation_energy_eV": {"HSE06": 1.61, "DD-r²SCAN": 1.8, "HISS": 1.85, "r²SCAN": 1.52}, "phonon_energy_meV": {"HSE06": 56, "DD-r²SCAN": 60, "HISS": 60, "r²SCAN": 54}, "Huang_Rhys_factor": {"HSE06": 25.0, "DD-r²SCAN": 27.0, "HISS": 28.0, "r²SCAN": 24.0}}], "electron_capture": {"reaction": "F_O–F_O(+1) + e⁻ → F_O–F_O(0)", "centre": "attractive", "energy_released_eV": {"HSE06": 1.84, "DD-r²SCAN": 2.6, "HISS": 2.36, "r²SCAN": 1.52}, "barrier_rests_on_an_extended_curve_in": "HSE06", "barrier_on_the_curves_eV": {"HSE06": 0.01, "HISS": 0.05, "r²SCAN": 0.0}, "Marcus's_barrier_eV": {"HSE06": 0.0, "DD-r²SCAN": 0.07, "HISS": 0.02, "r²SCAN": 0.0}, "emitted_light_eV": {"HSE06": 0.23, "DD-r²SCAN": 0.8, "HISS": 0.51}, "absorbed_light_that_frees_the_carrier_eV": {"HSE06": 3.72, "DD-r²SCAN": 4.57, "HISS": 4.36, "r²SCAN": 3.39}, "doubts_on_the_cross_section": "A value over 1.1e-13 cm² passes what s-wave scattering allows at 300 K, so it only shows that the capture is very fast.", "direct_multiphonon_cross_section_at_300_K_cm²": {"HSE06": 2e-12, "DD-r²SCAN": 1.8e-13, "HISS": 8.4e-13, "r²SCAN": 2.7e-12}, "its_range_among_the_hybrids_in_decades": 1.0, "in_HSE06": {"coupling_eV_per_u½Å": 0.23, "coupling_taken_at": "F_O–F_O(0)", "Sommerfeld_factor_at_300_K": 10.0, "coefficient_at_300_K_cm³_per_s": 3.7e-05, "cross_section_cm²": {"150 K": 3.9e-12, "450 K": 1.3e-12}, "its_activation_energy_near_300_K_eV": -0.03}}, "hole_capture": {"reaction": "F_O–F_O(0) + h⁺ → F_O–F_O(+1)", "centre": "neutral", "energy_released_eV": {"HSE06": 6.28, "DD-r²SCAN": 7.55, "HISS": 7.09, "r²SCAN": 5.63}, "barrier_on_the_curves_eV": {"HSE06": "over 2.5", "DD-r²SCAN": "over 2.5", "HISS": "over 2.5"}, "Marcus's_barrier_eV": {"HSE06": "over 2.5", "DD-r²SCAN": "over 2.5", "HISS": "over 2.5", "r²SCAN": 2.29}, "emitted_light_eV": {"HSE06": 4.4, "DD-r²SCAN": 5.58, "HISS": 5.09, "r²SCAN": 3.76}, "its_width_at_0_K_eV": {"HSE06": 0.84, "DD-r²SCAN": 0.87, "HISS": 0.87, "r²SCAN": 0.83}, "absorbed_light_that_frees_the_carrier_eV": {"HSE06": 7.89, "DD-r²SCAN": 9.35, "HISS": 8.94, "r²SCAN": 7.14}, "doubts_on_the_cross_section": "In HSE06 the capture releases over three times its relaxation energy, where one vibration gives far too little, and other routes usually take over. The coupling along the line is very weak, as it is where symmetry forbids it, so other vibrations, or a band just past the edge, may carry the capture.", "direct_multiphonon_cross_section_at_300_K_cm²": {"HSE06": "under 1e-24", "DD-r²SCAN": "under 1e-24", "HISS": "under 1e-24", "r²SCAN": "under 1e-24"}, "in_HSE06": {"coupling_eV_per_u½Å": 0.0001, "coupling_taken_at": "F_O–F_O(+1)", "Sommerfeld_factor_at_300_K": 1.0}}, "agreement_between_methods": {"the_level_lies": {"in the gap's upper half": "HSE06, DD-r²SCAN, HISS and r²SCAN"}, "the_lower_barrier_on_the_curves_is": {"the electron's": "HSE06, DD-r²SCAN, HISS and r²SCAN"}, "the_electron's_capture_is": {"inverted": "HSE06, DD-r²SCAN, HISS and r²SCAN"}, "the_hole's_capture_is": {"inverted": "HSE06, DD-r²SCAN, HISS and r²SCAN"}, "range_of_λ_among_the_hybrids_as_percent_of_its_mean": 10}, "atoms_in_HSE06": {"orbital_that_takes_the_carrier": "By Löwdin's projections at x = 0.5 and one k-point, which can make like atoms differ, it has 27% on Al6 (mostly p), 27% on Al5 (mostly p) and 9% on O3 (mostly p), and 3% on the half of the atoms that is furthest from the defect.", "bonds_and_near_distances_that_change_most_Å_from_+1_to_0": ["Al5–Al6 2.80 → 2.56", "Al5–O3 1.992 → 2.065", "Al6–O3 1.992 → 2.062", "Al8–O3 1.859 → 1.791", "O3–Al7 1.859 → 1.791", "Al6–O2 1.864 → 1.930", "Al9–O1 2.031 → 1.966"], "columns": "atom | place at x = 0, in Å from the defect's middle | move to x = 1, in Å | moments at x = 0 and 1, in μB", "nearest_atoms": ["F1 | 1.46 0.84 0.03 | 0.18 0.09 0.10 | 0.10 0.00", "F2 | -1.46 -0.84 -0.03 | -0.17 -0.11 -0.10 | 0.10 0.00", "Al1 | 2.09 2.23 -0.92 | 0.01 0.02 0.00 | 0.01 0.00", "Al2 | -2.98 -0.69 0.92 | -0.02 0.00 0.00 | 0.01 0.00", "Al3 | 2.02 -0.70 0.91 | -0.04 0.02 -0.01 | 0.03 0.00", "Al4 | -0.40 -2.09 -0.90 | 0.00 0.04 0.01 | 0.03 0.00", "Al5 | -0.45 0.82 -1.40 | 0.02 -0.04 0.12 | 0.22 0.00", "Al6 | -0.49 0.80 1.40 | 0.02 -0.03 -0.12 | 0.22 0.00", "O1 | 0.29 -0.73 -2.13 | 0.00 -0.04 -0.05 | 0.04 0.00", "O2 | 0.48 -0.62 2.13 | 0.03 -0.01 0.05 | 0.04 0.00", "O3 | -1.17 2.04 0.00 | -0.08 0.14 0.00 | 0.10 0.00", "Al7 | -2.83 2.12 -0.83 | -0.01 0.01 0.00 | 0.01 0.00", "Al8 | -0.42 3.52 0.83 | -0.01 0.01 0.00 | 0.01 0.00", "Al9 | -0.43 -2.02 -3.52 | 0.00 0.00 0.01 | 0.00 0.00"]}, "curves_in_HSE06": {"columns": "x | Q in u½Å | the cell's energy in eV above its own minimum, of F_O–F_O(+1) | of F_O–F_O(0). Brackets mark a point that the curve leaves out, as one charge's electrons are changing their state there or before it, and a dash one that wasn't obtained.", "points": ["-2.54 | -5.13 | 4.320 | –", "-1.23 | -2.49 | 1.078 | (2.899)", "-0.69 | -1.40 | 0.537 | (2.378)", "-0.31 | -0.63 | 0.126 | (1.805)", "0.00 | 0.00 | 0.000 | 1.216", "0.25 | 0.50 | 0.089 | 0.745", "0.50 | 1.01 | 0.362 | 0.352", "0.75 | 1.51 | 0.827 | 0.092", "1.00 | 2.02 | 1.485 | 0.000", "1.31 | 2.65 | 2.577 | 0.152", "1.62 | 3.26 | 3.929 | 0.608", "1.93 | 3.89 | 5.594 | 1.406", "2.26 | 4.55 | 7.614 | 2.605"]}, "host_crystal": {"primitive_cell_Å": ["-4.7596 0.0000 0.0000", "2.3798 -4.1219 0.0000", "-2.3798 1.3740 4.3321"], "supercell_matrix": [[-2, -3, -1], [0, 2, -1], [3, 0, -1]], "nearest_image_Å": 12.7, "means_over_directions_in_r²SCAN": {"optical_permittivity": 3.1, "static_permittivity": 10.1, "mean_longitudinal_optical_phonon_meV": 108}, "masses_of_one_band_and_valley_in_HSE06": {"electron": {"density_of_states": 0.38, "harmonic_mean": 0.38}, "hole": {"density_of_states": 2.1, "harmonic_mean": 0.9}}}, "notes_on_the_results": {"notes_with_values_in_HSE06_unless_they_name_another_method": ["F_O–F_O(+1) is never the lowest charge (a negative U), by at least 0.33 eV: +2 and 0 are equal at 6.60 eV from the valence band's edge."]}, "run_times": ["HSE06 relaxation and search for lower electronic states in our DFT code, 3 runs (190 atoms): 18 to 23 s each on one H100.", "HSE06 in our DFT code: both charges' relaxations, the points of both curves, and the searches for lower electronic states (190 atoms): 138 s on one H100.", "HSE06 relaxation of the perfect supercell, and band edges in the primitive cell, in our DFT code (190 atoms): 22 s on one H200.", "HSE06 electron–phonon couplings with the band edges in our DFT code (190 atoms): 117 s on one H100.", "DD-r²SCAN in our DFT code: both charges' relaxations, the points of both curves, and the searches for lower electronic states (190 atoms): 199 s on one H100.", "DD-r²SCAN relaxation of the perfect supercell, and band edges in the primitive cell, in our DFT code (190 atoms): 15 s on one H100.", "HISS in our DFT code: both charges' relaxations, the points of both curves, and the searches for lower electronic states (190 atoms): 201 s on one H100.", "HISS relaxation of the perfect supercell, and band edges in the primitive cell, in our DFT code (190 atoms): 28 s on one H200.", "r²SCAN in our DFT code: both charges' relaxations, the points of both curves, and the searches for lower electronic states (190 atoms): 686 s on 32 vCPUs (AMD EPYC 9755).", "r²SCAN relaxation of the perfect supercell, and band edges in the primitive cell, in our DFT code (190 atoms): 20 s on 32 vCPUs (Intel Xeon)."]}